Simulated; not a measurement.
{"formula": "Sc2Ir2GaAl3", "space_group": "Cm", "property": "relaxed structure and formation energy", "method": {"name": "r²SCAN", "program": "dft", "known_error": "On alloys and other crystals with few anions or none in our tests, it missed measured formation enthalpies by 0.05 eV per atom and volumes by 1.5% on average. Its competing phases and elements may have used any of our builds. Put on one zero, their energies agreed within 0.13 meV per atom in nine of ten, but about one magnetic run in fifty ended in another state."}, "notes": ["A learned potential took the relaxation's first steps, and DFT finished it. No distortion of lower symmetry was looked for, except any that an order of spins or orbitals brings, so the crystal may be unstable against one.", "The values with spin–orbit coupling rest on a further run, with no atom moved. All the others leave it out.", "The hull is built from a list of measured and predicted phases of these elements, in the same method. Most of those were relaxed by a learned potential and then loosely by DFT, which in a few left the potential's cell as it was.", "In our tests the cohesive energies of 22 transition metals missed by 0.4 eV per atom on average, and a compound carries its elements' errors in proportion.", "The states at the Fermi level are averaged over about 0.1 eV.", "A label such as Sc1 counts that element's sites, in the structure's order.", "The formation energy is relative to hcp Sc (ferromagnetic in r²SCAN, unlike the real metal; the moments lower that metal by about 40 meV per Sc atom), fcc Ir, α-Ga and fcc Al.", "Our list of phases has no other structure of this formula, so none was compared."], "values": {"formation_energy_eV_per_atom": -0.879, "energy_above_hull_meV_per_atom": 84, "cohesive_energy_eV_per_atom": 5.37, "band_gap_eV": 0.0, "states_at_fermi_level_per_eV_per_atom": 0.55, "unenhanced_sommerfeld_coefficient_mJ_per_K2_per_mol_of_atoms": 1.31, "density_g_per_cm3": 7.59, "volume_Å3_per_atom": 17.1, "magnetic_order": "none", "formation_energy_with_spin_orbit_eV_per_atom": -0.876, "band_gap_with_spin_orbit_eV": 0.0, "states_at_fermi_level_with_spin_orbit_per_eV_per_atom": 0.54, "dimensions_of_bonding": 3, "is_polar": true, "nearest_neighbours_Å": {"Ir–Al": 2.49, "Ir–Ga": 2.55, "Sc–Ir": 2.69}, "neighbours": {"Sc1": "3 Ir (1 at 2.69 and 2 at 2.93 Å), 2 Ga at 2.98 Å and 8 Al at 3.02 to 3.23 Å", "Sc2": "3 Ir (1 at 2.74 and 2 at 2.89 Å), 7 Al (3 at 3.00, 2 at 3.05 and 2 at 3.26 Å) and 3 Ga (1 at 3.10 and 2 at 3.18 Å)", "Ir1": "5 Al (1 at 2.52, 2 at 2.54 and 2 at 2.56 Å), 1 Ga at 2.55 Å and 3 Sc (1 at 2.69 and 2 at 2.93 Å)", "Ir2": "4 Al (1 at 2.49, 1 at 2.51 and 2 at 2.54 Å), 2 Ga at 2.60 Å and 3 Sc (1 at 2.74 and 2 at 2.89 Å)", "Ga": "3 Ir (1 at 2.55 and 2 at 2.60 Å), 4 Al (1 at 2.76, 1 at 2.77 and 2 at 3.03 Å) and 5 Sc (2 at 2.98, 1 at 3.10 and 2 at 3.18 Å)", "Al1": "3 Ir (1 at 2.52 and 2 at 2.54 Å), 1 Ga at 2.76 Å, 3 Al (1 at 2.92 and 2 at 2.94 Å) and 5 Sc (1 at 3.00, 2 at 3.06 and 2 at 3.26 Å)", "Al2": "3 Ir (1 at 2.49 and 2 at 2.56 Å), 4 Al (1 at 2.74, 1 at 2.92 and 2 at 2.94 Å) and 5 Sc (3 at 3.05 and 2 at 3.23 Å)", "Al3": "3 Ir (1 at 2.51 and 2 at 2.54 Å), 1 Al at 2.74 Å, 3 Ga (1 at 2.77 and 2 at 3.03 Å) and 5 Sc (2 at 3.00, 1 at 3.02 and 2 at 3.22 Å)"}, "shortest_distances_of_other_pairs_Å": {"Sc–Sc": 3.71}, "lowest_mixture_of_other_formulas": [{"formula": "Sc3Ir4Al8", "space_group": "Fm-3m", "share_of_atoms": 0.458, "formation_energy_eV_per_atom": -0.983, "structure_is_by_analogy": true}, {"formula": "Sc6Ir5Al7", "space_group": "P6_3/mcm", "share_of_atoms": 0.25, "formation_energy_eV_per_atom": -1.045, "structure_is_from": "OQMD"}, {"formula": "Sc3IrGa5", "space_group": "P-62m", "share_of_atoms": 0.225, "formation_energy_eV_per_atom": -0.812, "structure_is_by_analogy": true}, {"formula": "IrAl", "space_group": "Pm-3m", "share_of_atoms": 0.067, "formation_energy_eV_per_atom": -1.037, "structure_is_from": "the Materials Project"}], "energy_above_that_mixture_meV_per_atom": 84}, "structure": {"cell": {"a": 9.559, "b": 4.113, "c": 6.959, "beta": 90.29}, "sites": [["Sc", "2a", 0, 0, 0], ["Sc", "2a", 0.1446, 0, 0.5064], ["Ir", "2a", 0.2812, 0, 0], ["Ir", "2a", 0.8577, 0, 0.5024], ["Ga", "2a", 0.4365, 0, 0.7031], ["Al", "2a", 0.4226, 0, 0.3067], ["Al", "2a", 0.7171, 0, 0.1998], ["Al", "2a", 0.7164, 0, 0.8055]], "relaxed_in": "r²SCAN", "before_relaxation": {"source": "a calculated one from the Open Quantum Materials Database", "space_group": "Cm", "cell": {"a": 9.618, "b": 4.133, "c": 6.982, "beta": 90.22}, "sites": [["Sc", "2a", 0, 0, 0], ["Sc", "2a", 0.1469, 0, 0.505], ["Ir", "2a", 0.2818, 0, 0], ["Ir", "2a", 0.8591, 0, 0.5015], ["Ga", "2a", 0.4388, 0, 0.7032], ["Al", "2a", 0.4264, 0, 0.3052], ["Al", "2a", 0.7158, 0, 0.1997], ["Al", "2a", 0.7155, 0, 0.8046]]}}, "notes_on_the_results": {"notes": ["No lower state came from starting with parallel or opposed spins."]}, "run_times": {"relaxation_and_ground_state": ["The learned potential PET-MAD, first guess at the structure, which DFT may not use (8 atoms): 10 s on 4 vCPUs (AMD EPYC).", "r²SCAN single point, 8 runs (8 atoms): from 10 s (288 k-points, light settings) to 26 s (240 k-points, spin-polarised, light settings) on 4 vCPUs (AMD EPYC), summing to 2.3 min.", "r²SCAN single point, 5 runs: from 12 s (8 atoms, 720 k-points) to 26 s (16 atoms, 120 k-points, spin-polarised, light settings) on 16 vCPUs (AMD EPYC), summing to 89 s.", "r²SCAN relaxation (8 atoms, 288 k-points, 5 steps): 14 s on 16 vCPUs (AMD EPYC).", "r²SCAN single point with band energies (8 atoms, 320 k-points, bands at 424 k-points): 15 s on 16 vCPUs (AMD EPYC).", "r²SCAN single point with density of states (8 atoms, 144 k-points, 1,152-point k-mesh for the density of states): 9 s on 16 vCPUs (AMD EPYC).", "r²SCAN+SOC single point with density of states (8 atoms, 144 k-points, 1,152-point k-mesh for the density of states): 28 s on 16 vCPUs (AMD EPYC).", "Together these used 51 vCPU-minutes."]}}